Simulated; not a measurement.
{"formula": "SrBi2Ta2O9", "space_group": "Cmc2_1", "property": "electric field gradients and quadrupole couplings", "method": {"name": "r²SCAN+rVV10", "program": "dft", "known_error": "In our tests on 74 crystals, 83 quadrupole couplings of various elements lay typically 10% from the measured ones, and within 25% four times in five, though small ones can be far off."}, "notes": ["The gradients are for atoms at rest. Vzz is the tensor's principal value of largest size. A coupling is the size of eQVzz/h, for the isotope's tabulated quadrupole moment Q (Stone, IAEA, INDC(NDS)-0833, 2021, and for Bi arXiv:2503.19488). A site's number counts its element's sites in the structure's order. The gradients are calculated with harder PAW data than usual, which can change the gradients at elements other than Bi by about a tenth.", "Spin–orbit coupling is left out, which can move the gradients at and beside Bi and Ta. In our tests it moved some heavy elements' by next to nothing, and Bi's in Bi₂Se₃ by over half.", "The remaining notes are on the crystal's structure and ground state.", "A crystal with this formula and space group has been made, but this one began from another, predicted structure, and needn't have the same arrangement of atoms.", "Without spin–orbit coupling, a wide gap in r²SCAN+rVV10 of an oxide of Bi is typically within about 10% of the measured edge of absorption.", "With spin–orbit coupling a gap in r²SCAN+rVV10 is usually too narrow, so it needn't be nearer the real one than the gap without."], "caution": "Some of these results are doubtful; see the notes after them.", "structure": {"cell": {"a": 30, "b": 5.529, "c": 5.512}, "sites": [["Sr", "4a", 0, 0.2452, 0], ["Bi", "8b", 0.1978, 0.2712, 0.564], ["Ta", "8b", 0.0691, 0.2536, 0.5001], ["O", "4a", 0, 0.2089, 0.5018], ["O", "8b", 0.0556, 0.5009, 0.7503], ["O", "8b", 0.0685, -0.0011, 0.2522], ["O", "8b", 0.131, 0.324, 0.5017], ["O", "8b", 0.2154, 0.39, 0.2151]], "relaxed_in": "r²SCAN+rVV10", "starting_structure": "a calculated one from the Materials Project"}, "values": {"sites": {"Sr": {"Vzz_1e21_V_per_m2": -2.61, "asymmetry": 0.5, "isotope": "87Sr", "quadrupole_coupling_size_MHz": 19.2, "highest_NQR_line_MHz": 3.14}, "Bi": {"Vzz_1e21_V_per_m2": -44.5, "asymmetry": 0.37, "Vzz_axis": "at 61° to its shortest bond (to O)", "isotope": "209Bi", "quadrupole_coupling_size_MHz": 454, "highest_NQR_line_MHz": 74.8}, "Ta": {"Vzz_1e21_V_per_m2": 5.51, "asymmetry": 0.86, "isotope": "181Ta", "quadrupole_coupling_size_MHz": 422, "highest_NQR_line_MHz": 83.2}, "O1": {"Vzz_1e21_V_per_m2": 3.65, "asymmetry": 0.26, "isotope": "17O", "quadrupole_coupling_size_MHz": 2.26, "highest_NQR_line_MHz": 0.669}, "O2": {"Vzz_1e21_V_per_m2": 2.66, "asymmetry": 0.66, "isotope": "17O", "quadrupole_coupling_size_MHz": 1.65, "highest_NQR_line_MHz": 0.46}, "O3": {"Vzz_1e21_V_per_m2": 1.89, "asymmetry": 0.13, "isotope": "17O", "quadrupole_coupling_size_MHz": 1.17, "highest_NQR_line_MHz": 0.35}, "O4": {"Vzz_1e21_V_per_m2": 5.56, "asymmetry": 0.07, "isotope": "17O", "quadrupole_coupling_size_MHz": 3.44, "highest_NQR_line_MHz": 1.03}, "O5": {"Vzz_1e21_V_per_m2": 8.85, "asymmetry": 0.78, "isotope": "17O", "quadrupole_coupling_size_MHz": 5.48, "highest_NQR_line_MHz": 1.5}}}, "ground_state": {"method": "r²SCAN+rVV10", "program": "dft", "energy_above_hull_meV_per_atom": 120, "magnetic_order": "none"}, "notes_on_the_results": {"notes": ["By Löwdin's projections, Bi's p orbital along the axis of Vzz holds 0.72 electrons, and the two across it 0.52 each on average. These counts move charge from anions to cations, so they compare only between sites with like neighbours, and to about 0.03 electron. In our tests such counts followed large changes of a gradient, but not always those of about 10%.", "Where the asymmetry is near 1, Vzz's sign and axis say little.", "The remaining notes are on the crystal's structure and ground state.", "The crystal's relaxation moved far from the starting structure.", "The crystal lies 120 meV per atom above another structure of this formula, a measured one (COD 1525918) in space group Cmc2_1 too but with its atoms arranged differently."]}, "run_times": {"this_property": ["r²SCAN+rVV10 single point with electric field gradients (28 atoms, 96 k-points, 800 eV cutoff): 74 s on 16 vCPUs (AMD EPYC).", "r²SCAN+rVV10 single point (28 atoms, 96 k-points): 36 s on 16 vCPUs (AMD EPYC).", "Together these used 29 vCPU-minutes."]}}